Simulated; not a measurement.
{"formula": "YAgSnTe3", "space_group": "P2_1/m", "property": "relaxed structure and formation energy", "method": {"name": "r²SCAN+rVV10", "program": "our DFT code", "known_error": "On compounds with a large volume per atom in our tests, it missed measured formation enthalpies by 0.06 eV per atom and volumes by 1.7% on average. Its competing phases and elements may have used one too. Put on one zero, their energies agreed within 0.13 meV per atom in nine of ten, but about one magnetic run in fifty ended in another state."}, "notes": ["The values with spin–orbit coupling rest on a further run, with no atom moved. All the others leave it out. In our tests on six compounds, our DFT code and VASP differed by 0.01 eV per atom on average in the coupling's effect on the formation energy.", "The hull is built from a list of measured and predicted phases of these elements, in the same method. Most of those were relaxed by a learned potential and then loosely by DFT, which in a few left the potential's cell as it was.", "In our tests the cohesive energies of 22 transition metals missed by 0.4 eV per atom on average, and a compound carries its elements' errors in proportion.", "A label such as Te1 counts that element's sites, in the structure's order.", "The formation energy is relative to fcc Ag, hcp Y (ferromagnetic in r²SCAN+rVV10, unlike the real metal; the moments lower that metal by about 40 meV per Y atom), grey Sn and trigonal Te.", "Our list of phases has no other structure of this formula, so none was compared.", "r²SCAN+rVV10 puts Cu's and Ag's filled d levels too high, so such a compound's gap is typically 0.6 to 1.1 eV too narrow, and can close.", "With spin–orbit coupling a gap in r²SCAN+rVV10 is usually too narrow, so it needn't be nearer the real one than the gap without."], "values": {"formation_energy_eV_per_atom": -0.771, "energy_above_hull_meV_per_atom": 48, "cohesive_energy_eV_per_atom": 3.85, "band_gap_eV": 1.0, "gap_is_direct": false, "least_direct_gap_eV": 1.29, "density_g_per_cm3": 6.45, "volume_Å3_per_atom": 29.98, "magnetic_order": "none", "formation_energy_with_spin_orbit_eV_per_atom": -0.76, "band_gap_with_spin_orbit_eV": 0.88, "least_direct_gap_with_spin_orbit_eV": 1.15, "dimensions_of_bonding": 3, "is_polar": false, "nearest_neighbours_Å": {"Ag–Te": 2.8, "Y–Te": 3.07, "Sn–Te": 3.24}, "neighbours": {"Ag": "4 Te (1 at 2.80, 2 at 2.89 and 1 at 2.95 Å), 2 Ag at 2.87 Å, 2 Y at 3.52 Å and 1 Sn at 3.62 Å", "Y": "6 Te (5 at 3.07 and 1 at 3.11 Å) and 2 Ag at 3.52 Å [YTe₆ octahedron, angles 84 to 101°]", "Sn": "7 Te (4 at 3.24, 2 at 3.28 and 1 at 3.75 Å) and 1 Ag at 3.62 Å", "Te1": "1 Ag at 2.80 Å, 2 Y at 3.07 Å and 3 Sn (2 at 3.28 and 1 at 3.75 Å)", "Te2": "3 Y (2 at 3.07 and 1 at 3.11 Å) and 2 Sn at 3.24 Å", "Te3": "3 Ag (2 at 2.89 and 1 at 2.95 Å), 1 Y at 3.07 Å and 2 Sn at 3.24 Å"}, "lowest_mixture_of_other_formulas": [{"formula": "Y2Te3", "space_group": "Fddd", "share_of_atoms": 0.417, "formation_energy_eV_per_atom": -1.685, "structure_is_from": "the Materials Project"}, {"formula": "AgSnTe2", "space_group": "R-3m", "share_of_atoms": 0.333, "formation_energy_eV_per_atom": -0.208, "structure_is_by_analogy": true}, {"formula": "SnTe", "space_group": "Fm-3m", "share_of_atoms": 0.167, "formation_energy_eV_per_atom": -0.283, "structure_is_from": "the Materials Project"}, {"formula": "Ag", "share_of_atoms": 0.083}], "energy_above_that_mixture_meV_per_atom": 48}, "structure": {"cell": {"a": 8.715, "b": 4.3, "c": 9.898, "beta": 104.08}, "sites": [["Ag", "2e", 0.0811, 0.25, 0.0834], ["Y", "2e", 0.6785, 0.25, 0.6722], ["Sn", "2e", 0.1981, 0.25, 0.7571], ["Te", "2e", 0.0847, 0.25, 0.3668], ["Te", "2e", 0.578, 0.25, 0.3481], ["Te", "2e", 0.7332, 0.25, 0.9905]], "relaxed_in": "r²SCAN+rVV10", "before_relaxation": {"source": "a calculated one from the Alexandria database", "space_group": "P2_1/m", "cell": {"a": 8.902, "b": 4.342, "c": 9.86, "beta": 104.32}, "sites": [["Ag", "2e", 0.0848, 0.25, 0.0845], ["Y", "2e", 0.6775, 0.25, 0.6747], ["Sn", "2e", 0.1916, 0.25, 0.7431], ["Te", "2e", 0.0917, 0.25, 0.3733], ["Te", "2e", 0.5756, 0.25, 0.3469], ["Te", "2e", 0.74, 0.25, 0.9961]]}}, "notes_on_the_results": {"notes": ["DFT reaches this structure both by itself and after a learned potential has taken the relaxation's first steps. No distortion of lower symmetry was looked for, except any that an order of spins or orbitals brings, so the crystal may be unstable against one.", "Through its 4 Te, Ag shares edges with 2 Ag, 2 Y and 3 Sn, and corners with 2 Ag (Ag–Te–Ag 96°), 1 Y and 3 Sn. Through its 6 Te, Y shares edges with 2 Ag, 4 Y and 4 Sn, and corners with 1 Ag and 6 Sn. Through its 7 Te, Sn shares faces with 2 Sn, edges with 3 Ag, 4 Y and 2 Sn, and corners with 3 Ag and 6 Y.", "No moments survive from a start with parallel spins.", "The band gap is indirect, from a point near k = (0.26, 0.07, −0.44) to the zone-boundary point k = (0, 0.5, 0). The least direct gap lies at a point near k = (0.07, 0, 0.43). Here k is in the reciprocal axes of the conventional cell."]}, "run_times": {"relaxation_and_ground_state": ["The learned potential PET-MAD, first guess at the structure, which DFT may not use (12 atoms): 11 s on 4 vCPUs (AMD EPYC).", "Our DFT code, r²SCAN+rVV10 single point, 3 runs (12 atoms): from 11 s (18 k-points) to 24 s (24 k-points, spin-polarised) on 4 vCPUs (AMD EPYC), summing to 57 s.", "Our DFT code, r²SCAN+rVV10 relaxation, 2 runs (12 atoms): 21 s (120 k-points, 6 steps) and 22 s (24 k-points, 11 steps) on 16 vCPUs (AMD EPYC).", "Our DFT code, r²SCAN+rVV10 relaxation, 2 runs (12 atoms, 18 k-points): 18 s (4 steps) and 26 s (7 steps) on 4 vCPUs (AMD EPYC).", "Our DFT code, r²SCAN+rVV10 single point with band energies, 3 runs (12 atoms, 30 k-points): from 9 s (bands at 36 k-points) to 15 s (bands at 86 k-points) on 16 vCPUs (AMD EPYC), summing to 35 s.", "Our DFT code, r²SCAN+rVV10 single point with band energies (12 atoms, 30 k-points, bands at 11 k-points): 17 s on 4 vCPUs (AMD EPYC).", "Our DFT code, r²SCAN+rVV10+SOC single point with band energies, 2 runs (12 atoms, 18 k-points): 18 s (bands at 15 k-points) and 43 s (with a search for the band edges over many further k-points) on 16 vCPUs.", "Together these used 46 vCPU-minutes."]}}